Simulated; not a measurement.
{"formula": "SrSnSiS4", "space_group": "P2_1/m", "property": "phonon spectrum", "method": {"name": "harmonic phonons by finite displacements in r²SCAN", "program": "Our DFT code for the forces and phonopy 4.13 for the interpolation, with our own scripts for the force constants and sums", "known_error": "In our tests of r²SCAN, 11 of 136 crystals with a measured structure had an imaginary mode, and in 7 crystals whose lowest mode was at 20i to 73i cm⁻¹, VASP's lay within 9 cm⁻¹ of it."}, "notes": ["The force constants are from frozen waves at 8 distinct wavevectors, on a superlattice that is at least 13 Å across.", "The LO–TO splitting is from Born charges and ε∞ found by perturbation theory in our DFT code with r²SCAN.", "The optical frequencies at Γ are without the shift of the longitudinal modes.", "The zone's boundary is listed only where a wave doubles the cell.", "The dispersion's lines are in the reciprocal axes of the conventional cell, and run from Γ up to the wave that doubles the primitive cell. A point with * is interpolated, which is least sure for the lowest branches, and can make a real mode imaginary. At ζ = 0 the longitudinal modes have their shift for that direction.", "A negative frequency is an imaginary one.", "Wavevectors q are in the reciprocal axes of the conventional cell.", "The values leave out spin–orbit coupling.", "The remaining notes are on the crystal's structure and ground state.", "The gap in r²SCAN is typically 20 to 30% too narrow, by our tests."], "caution": "Some of these results are doubtful; see the notes after them.", "values": {"has_imaginary_modes": true, "most_imaginary_frequency_cm-1": -72, "most_imaginary_at": "Γ", "highest_frequency_cm-1": 599, "optical_frequencies_at_gamma_cm-1": [-72, -15, 44, 51, 72, 73, 74, 84, 85, 87, 91, 102, 110, 115, 117, 126, 135, 139, 148, 161, 164, 169, 192, 210, 218, 225, 233, 255, 269, 271, 287, 403, 404, 483, 484, 534, 539, 567, 568], "highest_longitudinal_frequency_at_gamma_cm-1": 599, "frequencies_at_zone_boundary_cm-1": {"q = (0, 0, 1/2)": [-72, -33, 42, 44, 49, 49, 55, 58, 59, 70, 73, 84, 92, 95, 100, 104, 120, 124, 133, 133, 156, 157, 167, 169, 176, 187, 216, 224, 224, 228, 266, 271, 271, 286, 404, 404, 482, 485, 537, 539, 568, 594], "q = (1/2, 0, 0)": [-63, -48, 33, 43, 48, 49, 54, 60, 63, 81, 82, 95, 95, 96, 104, 110, 115, 127, 133, 134, 143, 144, 161, 170, 171, 189, 223, 225, 227, 230, 254, 264, 277, 293, 403, 405, 484, 485, 543, 553, 568, 570], "q = (1/2, 0, 1/2)": [-62, -35, 11, 39, 46, 48, 55, 62, 72, 76, 77, 86, 93, 105, 106, 109, 112, 121, 123, 138, 143, 145, 162, 171, 176, 186, 207, 220, 233, 233, 263, 267, 276, 285, 402, 405, 483, 485, 530, 553, 568, 581], "q = (1/2, 1/2, 1/2)": [-7, -7, 42, 42, 56, 56, 62, 62, 72, 72, 87, 87, 94, 94, 104, 104, 123, 123, 130, 130, 163, 163, 175, 175, 200, 200, 212, 212, 238, 238, 260, 260, 268, 268, 397, 397, 498, 498, 532, 532, 571, 571], "q = (1/2, 1/2, 0)": [9, 9, 41, 41, 46, 46, 62, 62, 66, 66, 92, 92, 95, 95, 117, 117, 123, 123, 135, 135, 167, 167, 175, 175, 188, 188, 221, 221, 237, 237, 260, 260, 266, 266, 398, 398, 498, 498, 535, 535, 568, 568], "q = (0, 1/2, 1/2)": [29, 29, 45, 45, 56, 56, 60, 60, 79, 79, 82, 82, 91, 91, 102, 102, 127, 127, 133, 133, 166, 166, 177, 177, 195, 195, 218, 218, 235, 235, 260, 260, 263, 263, 398, 398, 496, 496, 530, 530, 571, 571], "q = (0, 1/2, 0)": [39, 39, 41, 41, 50, 50, 56, 56, 75, 75, 86, 86, 96, 96, 106, 106, 116, 116, 130, 130, 163, 163, 181, 181, 195, 195, 214, 214, 244, 244, 258, 258, 266, 266, 398, 398, 499, 499, 530, 530, 567, 567]}, "dispersion_cm-1": {"(ζ, 0, 0)": {"ζ = 0": [-72, -15, 0, 0, 0, 44, 51, 72, 74, 76, 84, 85, 87, 91, 103, 110, 115, 119, 126, 139, 148, 159, 161, 169, 183, 192, 210, 218, 225, 233, 257, 269, 271, 299, 404, 404, 483, 484, 534, 558, 567, 572], "ζ = 1/4*": [-69, -34, 26, 27, 36, 46, 50, 67, 68, 82, 84, 87, 92, 94, 107, 107, 115, 124, 128, 136, 144, 152, 161, 170, 174, 190, 219, 221, 226, 232, 255, 267, 273, 297, 404, 405, 483, 484, 538, 556, 567, 571], "ζ = 1/2": [-63, -48, 33, 43, 48, 49, 54, 60, 63, 81, 82, 95, 95, 96, 104, 110, 115, 127, 133, 134, 143, 144, 161, 170, 171, 189, 223, 225, 227, 230, 254, 264, 277, 293, 403, 405, 484, 485, 543, 553, 568, 570]}, "(0, ζ, 0)": {"ζ = 0": [-19, -15, 0, 0, 0, 44, 72, 73, 73, 74, 85, 87, 89, 91, 102, 110, 117, 126, 135, 139, 148, 161, 164, 165, 170, 192, 210, 225, 233, 235, 255, 269, 271, 287, 403, 404, 484, 501, 534, 539, 567, 568], "ζ = 1/4*": [-2, 24, 25, 38, 43, 49, 65, 70, 74, 75, 78, 89, 92, 99, 102, 111, 115, 120, 132, 136, 157, 160, 165, 175, 184, 194, 211, 219, 240, 240, 255, 266, 267, 279, 400, 401, 489, 502, 531, 535, 567, 568], "ζ = 1/2": [39, 39, 41, 41, 50, 50, 56, 56, 75, 75, 86, 86, 96, 96, 106, 106, 116, 116, 130, 130, 163, 163, 181, 181, 195, 195, 214, 214, 244, 244, 258, 258, 266, 266, 398, 398, 499, 499, 530, 530, 567, 567]}, "(0, 0, ζ)": {"ζ = 0": [-72, -15, 0, 0, 0, 44, 51, 72, 74, 74, 84, 85, 87, 91, 110, 112, 115, 123, 126, 139, 148, 161, 161, 169, 177, 192, 210, 218, 225, 233, 269, 271, 271, 291, 403, 404, 483, 484, 534, 544, 567, 595], "ζ = 1/4*": [-72, -28, 24, 29, 33, 47, 52, 65, 69, 73, 75, 87, 90, 96, 104, 106, 118, 123, 131, 136, 152, 157, 164, 172, 174, 190, 213, 221, 225, 231, 267, 271, 271, 288, 403, 405, 482, 484, 535, 542, 568, 595], "ζ = 1/2": [-72, -33, 42, 44, 49, 49, 55, 58, 59, 70, 73, 84, 92, 95, 100, 104, 120, 124, 133, 133, 156, 157, 167, 169, 176, 187, 216, 224, 224, 228, 266, 271, 271, 286, 404, 404, 482, 485, 537, 539, 568, 594]}}, "density_of_states": {"bin_width_cm-1": 40, "percent_of_modes": [4, 17, 15, 11, 11, 9, 9, 1, 0, 2, 3, 0, 5, 5, 5], "percent_imaginary": 3.3}, "mean_frequency_cm-1": null, "zero_point_energy_meV_per_atom": null, "vibrational_entropy_J_per_K_mol_atoms": null, "isochoric_heat_capacity_J_per_K_mol_atoms": null}, "structure": {"cell": {"a": 6.546, "b": 6.534, "c": 8.404, "beta": 107.64}, "sites": [["Sr", "2e", 0.2242, 0.25, 0.0427], ["Sn", "2e", 0.2343, 0.25, 0.5496], ["Si", "2e", 0.7807, 0.25, 0.2152], ["S", "2e", 0.5725, 0.25, 0.3601], ["S", "2e", 0.6455, 0.25, 0.9542], ["S", "4f", -0.0033, -0.0004, 0.7177]], "relaxed_in": "r²SCAN", "starting_structure": "a calculated one from the Alexandria database"}, "ground_state": {"method": "r²SCAN", "program": "our DFT code", "energy_above_hull_meV_per_atom": 44, "magnetic_order": "none"}, "notes_on_the_results": {"notes": ["There are imaginary modes at 5 of the 8 wavevectors that were calculated. The lowest calculated mode is 72i cm⁻¹ at Γ. It has 55% of its kinetic energy on Sn and 39% on S, and moves the atoms mostly along b. S moves furthest. So the crystal would distort at 0 K, unless zero-point motion prevents it. Heat can make such a structure stable, which harmonic phonons can't show.", "The sums over the modes don't count as values, since they need every mode to be real. With every imaginary mode, which is 3.3% of all, taken as a real one of the same size, the sums over the zone give a mean frequency of 204 cm⁻¹, a zero-point energy of 38.0 meV per atom, and at 298 K an entropy of 35.1 and a heat capacity of 22.3 J/(K·mol of atoms). The lowest gap in the spectrum runs from 200 to 207 cm⁻¹."]}, "run_times": {"this_property": ["Our DFT code, r²SCAN single point (14 atoms, 96 k-points): 22 s on 4 vCPUs (AMD EPYC).", "Our DFT code, r²SCAN single point, 109 runs: from 12 s (14 atoms, 96 k-points) to 29 s (28 atoms, 48 k-points) on 16 vCPUs (AMD EPYC), summing to 36 min.", "Our DFT code, r²SCAN DFPT permittivity and Born charges with their ground state (14 atoms, 48 k-points, further k-points of its own for the field's response): 26 s on 16 vCPUs (AMD EPYC).", "phonopy, phonon spectrum and thermal properties from given force constants (14 atoms): 4 s on 4 vCPUs (AMD EPYC).", "phonopy, phonon density of states from given force constants (14 atoms): 2 s on 4 vCPUs (AMD EPYC).", "phonopy, phonon dispersion from given force constants (14 atoms): 2 s on 4 vCPUs (AMD EPYC).", "Together these used 9.7 vCPU-hours."]}}